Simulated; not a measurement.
{"formula": "ScAlO3", "space_group": "Pnma", "property": "barrier to an ion's migration", "of": {"ion": "Sc", "charge": 3, "mechanism": "vacancy", "path": "the easiest that leads in all three directions"}, "method": {"name": "r²SCAN in a supercell, on paths from nudged elastic bands in the learned potential PET-MAD", "program": "The DFT code, with UPET 0.3.1 and ASE 3.30 for the paths"}, "notes": ["The barrier is the least energy, above the lowest form of one isolated vacancy, at which the hops that were found join into one network in three directions. The energy to make the vacancy, its binding to other defects, and zero-point motion are left out.", "The supercell has 80 atoms and repeats every 9.9 Å, with the crystal's lattice held. The vacancy is made by removing Sc³⁺, against a uniform background charge, so no polaron goes with it. A real vacancy may take a lower charge than that.", "The potential's own figures and the size corrections come from structures that the learned potential PET-MAD relaxed and DFT didn't. The potential was trained on r²SCAN, and has no notion of charge.", "Each energy has its own size correction, for the strain between the defect and its periodic copies, which the potential finds in a cell of 320 atoms. By a sum over point charges, the charge's interaction with its copies makes the barrier too high by about 2.2 eV divided by the static permittivity, which wasn't calculated.", "The search follows a limited number of forms and hops, and can miss a lower path.", "Fixed settings of the search for hops, unless a run says otherwise: BFGS relaxes the defect's forms to 0.015 eV/Å or for 150 steps, whichever comes first. Each hop is first relaxed halfway along, in up to 5 of the roomiest ways past the atoms in between. Only hops that may bear on a barrier, and a few more, get a band, by one of those ways. Another way gets one only if its middle lies below that band's top, so a lower way can be missed. A band starts with 5 to 9 images between its ends, and has springs of 1 eV/Å² and the improved tangent. FIRE moves it to 0.3 eV/Å or for 25 steps, and then, with its top image climbing and looser limits for the others, to 0.04 eV/Å or for 80 steps. A band that passes a resting place is split there. A top image that hasn't settled is then moved on its own, by BFGS. A hop is given up if its ends relax to other places, if over 0.12 eV/Å is left on its top image, or if an atom jumps over 2.2 Å between images. In a larger cell BFGS relaxes each form and saddle to 0.01 eV/Å or for 110 steps, with a saddle kept from moving along its band. Any band still running 120 minutes into the search is stopped, and so is any relaxation at 180 minutes.", "Fixed settings of DFT's correction of a hop: it takes up to 10 quasi-Newton steps, which start from the potential's force constants and move no atom over 0.2 Å. They end once the next is predicted to change the energy by under 0.02 eV, or 0.06 after the last that is allowed, and that change is added. A saddle whose first forces reach 0.15 eV/Å (rms) is also tested by a step off it, if any step is left.", "The remaining notes are on the crystal's structure and ground state.", "The gap in r²SCAN is typically 20 to 30% too narrow, by our tests."], "caution": "Some of these results are doubtful; see the notes after them.", "structure": {"cell": {"a": 5.223, "b": 7.211, "c": 4.929}, "sites": [["Sc", "4c", 0.0695, 0.25, 0.4784], ["Al", "4a", 0, 0, 0], ["O", "4c", 0.4555, 0.25, 0.6208], ["O", "8d", 0.1947, 0.5617, 0.6915]], "relaxed_in": "r²SCAN", "starting_structure": "a measured one from the Crystallography Open Database"}, "values": {"barrier_in_all_three_directions_eV": 3.61, "hops_calculated_in_DFT": [{"between": "two Sc sites", "length_Å": 3.74, "direction": "along ⟨101⟩", "saddle_above_the_lowest_form_eV": 3.48}, {"between": "two Sc sites", "length_Å": 3.68, "saddle_above_the_lowest_form_eV": 3.61}], "neighbours_of_the_moving_ion": {"at_the_limiting_saddle": "4 O at 1.89 to 2.12 Å, 2 more O at 2.56 Å and 4 Al at 2.64 to 2.74 Å", "nearest_other_atom_there": "O at 3.14 Å", "nearest_O_there_had_they_not_moved": "1.46 to 2.25 Å", "nearest_O_when_it_is_on_its_lattice_site": "6 at 2.06 to 2.31 Å"}, "size_correction_in_the_barrier_eV": -0.15, "by_the_learned_potential_alone": {"barrier_in_all_three_directions_eV": 3.71, "energies_along_the_limiting_hop_without_size_correction_eV": [0.01, 0.61, 1.59, 2.84, 3.86, 2.89, 1.63, 0.63, 0.0], "limiting_hop_bows_by_Å": 0.2}}, "ground_state": {"method": "r²SCAN", "program": "dft", "energy_above_hull_meV_per_atom": 15, "magnetic_order": "none"}, "notes_on_the_results": {"notes": ["On the potential's vacancy and saddle, r²SCAN found forces of 0.36 eV/Å (rms). Relaxing them in r²SCAN moved atoms by up to 0.08 Å. That took 3 steps for the vacancy and 1 step for the saddle.", "Of 6 candidate hops, the potential has a finished band for 3. With no correction for the cell's size, it has the limiting hop's top at 3.86 eV. The lowest hop that this calculation left to the potential is one of 3.45 Å along ⟨101⟩, with its top at 4.07 eV.", "The easiest path, which crosses the crystal along a, takes 3.48 eV, by a calculation that rests partly on structures which only the potential relaxed.", "The potential's own barrier is rough, as any over 3 eV is, since a potential learns few cells that are so squeezed.", "In the supercell the potential has 3.70 eV for the saddle that limits its own easiest path, and on the same structures, with no atom moved, a second potential, PET-OMat, has 3.79 eV."]}, "run_times": {"this_property": ["The learned potential PET-MAD, relaxations and nudged elastic bands for a vacancy's hops, then single points of the smaller cell in PET-OMat (79 atoms, at least 3 paths, minima and saddles relaxed again with 319 atoms): 6.5 min on 16 vCPUs (AMD EPYC).", "The learned potential PET-MAD, finite-difference Hessian to precondition DFT's steps, 3 runs (79 atoms): 96 s to 2.0 min each on 4 vCPUs (AMD EPYC), summing to 5.5 min.", "r²SCAN single point, 11 runs (79 atoms, 1 k-point, charged cell): 14 to 18 s each on 4 vCPUs (AMD EPYC), summing to 2.9 min.", "Together these used 2.3 vCPU-hours."]}}